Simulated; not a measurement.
{"formula": "Hg3AsS4Br", "space_group": "P6_3mc", "property": "band gap", "method": {"name": "HSE06, without phonons or spin–orbit coupling, but for the values that name the coupling", "program": "dft", "known_error": "In our tests on 150 semiconductors to which it gave 1 to 4 eV, HSE06 missed the measured gap by 0.3 eV on average, and was up to about 1 eV too narrow in ionic ones."}, "notes": ["HSE06's band edges were sought on its k-mesh, at points where the ground state's bands lie at or near their edges, and where its own levels pointed to a narrower gap. So a place that symmetry doesn't fix is usually taken from those bands, and is only rough.", "The change that spin–orbit coupling makes to the gap is from HSE06 made self-consistent with it.", "Coordinates of k are in the reciprocal axes of the conventional cell."], "structure": {"cell": {"a": 7.505, "c": 9.626}, "sites": [["Hg", "6c", 0.496, 0.504, 0], ["As", "2a", 0, 0, 0.0128], ["S", "2b", "1/3", "2/3", 0.1328], ["S", "6c", 0.1492, 0.8508, 0.3874], ["Br", "2b", "1/3", "2/3", 0.7174]], "relaxed_in": "r²SCAN", "starting_structure": "a measured one from the Crystallography Open Database"}, "values": {"band_gap_eV": 2.38, "gap_type": "indirect", "valence_top_at": "near k = (0.28, 0.17, 0)", "conduction_bottom_at": "near k = (0, 0, 0.13)", "least_direct_gap_eV": 2.6, "least_direct_gap_at": "Γ", "band_gap_with_spin_orbit_eV": 2.37, "least_direct_gap_with_spin_orbit_eV": 2.57}, "measured": ["The measured optical gap is 2.43 eV, taken as an indirect gap, at room temperature, from a Tauc plot of absorption, on a single crystal, taken here to be of the form with space group P6_3mc (Xu et al., Inorganic Chemistry Frontiers, 2024).", "A measured optical gap includes the effect of vibrations, which usually narrow it, by as much as 1 eV in the widest gaps. The exciton's binding lowers it too, and only some calculations include that. It can lie above a calculated one where the gap is indirect or forbidden, or where it is read from a Tauc plot, which depends on the kind of transition that is assumed."], "ground_state": {"method": "r²SCAN", "program": "dft", "energy_above_hull_meV_per_atom": 8, "band_gap_eV": 1.8, "band_gap_with_spin_orbit_eV": 1.78, "magnetic_order": "none"}, "run_times": {"this_property": ["HSE06 single point with band energies, 2 runs (18 atoms): 43 s (18 k-points, bands at 2 k-points) and 65 s (3×3×3 k-mesh, bands at 5 k-points) on 16 vCPUs (AMD EPYC).", "HSE06+SOC single point with band energies (18 atoms, 18 k-points, bands at 2 k-points): 7.8 min on 16 vCPUs (AMD EPYC).", "Together these used 2.6 vCPU-hours."]}}